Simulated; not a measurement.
{"formula": "BaFe4Sb2O12", "space_group": "I4/m", "property": "band gap", "method": {"name": "HSE06, without phonons or spin–orbit coupling, but for the values that name the coupling", "program": "dft", "known_error": "In our tests on 44 magnetic insulators of 3d metals, HSE06 missed the measured gap, mostly an edge of absorption, by 0.7 eV on average, and was usually too wide."}, "notes": ["Excitations within a partly filled d shell can absorb light far below this gap.", "That is with the moments along c, and is only an estimate, since a magnet's band edges may be other states in the two methods.", "The remaining notes are on the crystal's structure and ground state.", "r²SCAN+U can choose the wrong magnetic order, or give one to a crystal that really has none."], "values": {"band_gap_eV": 3.57, "gap_type": "direct", "valence_top_at": "Γ", "conduction_bottom_at": "Γ", "least_direct_gap_eV": 3.57, "band_gap_with_spin_orbit_eV": 3.57, "sizes_of_the_largest_moments_within_atomic_spheres_μB": {"Fe": 3.99}}, "structure": {"cell": {"a": 10.194, "c": 9.174}, "sites": [["Ba", "4e", 0, 0, 0.2219], ["Fe", "16i", 0.1482, 0.3374, 0.1657], ["Sb", "8h", 0.1684, 0.652, 0], ["O", "8h", 0.1535, 0.1965, 0], ["O", "8h", 0.1585, 0.4609, 0], ["O", "16i", 0.0427, 0.67, 0.165], ["O", "16i", 0.1523, 0.2011, 0.3371]], "relaxed_in": "r²SCAN+U (U = 2.5 eV on Fe)", "starting_structure": "a guess, made by putting other elements into another crystal's structure, and relaxing or resizing it with learned potentials"}, "ground_state": {"method": "r²SCAN+U", "program": "dft", "energy_above_hull_meV_per_atom": 11, "band_gap_eV": 2.6, "band_gap_with_spin_orbit_eV": 2.59, "magnetic_order": "antiferromagnetic"}, "notes_on_the_results": {"notes": ["Spin–orbit coupling doesn't change the gap in r²SCAN+U on this structure, and so is taken not to change HSE06's."]}, "run_times": {"this_property": ["HSE06 single point with band energies (38 atoms, 3×3×3 k-mesh, bands at 4 k-points, spin-polarised): 2.0 min on 32 vCPUs (AMD EPYC)."]}}